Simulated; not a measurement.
{"formula": "Cd2Ru2O7", "space_group": "Fd-3m", "property": "band gap", "method": {"name": "HSE06, without phonons or spin–orbit coupling", "program": "dft", "known_error": "In our one test on a magnet of a 4d or 5d metal HSE06's gap was about 2 eV wider than the measured one, and in 44 magnetic insulators of 3d metals it missed by 0.7 eV on average."}, "notes": ["Whether the gap is direct is judged in the zone of the magnetic cell, which is twice as large as the crystal's primitive cell and folds its bands.", "The remaining notes are on the crystal's structure and ground state.", "r²SCAN can choose the wrong magnetic order, or give one to a crystal that really has none."], "caution": "Some of these results are doubtful; see the notes after them.", "structure": {"origin_choice": 2, "cell": {"a": 10.135}, "sites": [["Cd", "16c", 0, 0, 0], ["Ru", "16d", 0.5, 0.5, 0.5], ["O", "8a", 0.125, 0.125, 0.125], ["O", "48f", 0.4301, 0.125, 0.125]], "relaxed_in": "r²SCAN", "starting_structure": "a calculated one from the Materials Project"}, "values": {"band_gap_eV": 1.49, "gap_type": "indirect", "least_direct_gap_eV": 1.54}, "ground_state": {"method": "r²SCAN", "program": "dft", "energy_above_hull_meV_per_atom": 0, "band_gap_eV": 0.48, "magnetic_order": "antiferromagnetic"}, "notes_on_the_results": {"notes": ["HSE06 can hold up moments and open a false gap in a compound of a 4d or 5d metal that is really a metal, as many ruthenates and molybdates are.", "The remaining notes are on the crystal's structure and ground state.", "In its magnetic order, a distortion shifts atoms by up to 0.06 Å, which is averaged out in the structure that is given.", "The ground state leaves out spin–orbit coupling, which is strong on Ru, and can change or remove the moments, and with them the order and any gap."]}, "run_times": {"this_property": ["HSE06 single point with band energies (44 atoms, 18 k-points, bands at 7 k-points, spin-polarised): 2.6 min on 32 vCPUs (Intel Xeon)."]}}